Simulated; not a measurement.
{"material": "amorphous SiO₂/largely crystalline HfO₂ with an oxide layer of Ac", "family": "dipole layers between amorphous silica and largely crystalline hafnia", "design": {"dopant": "Ac", "codopant": null, "share": 50}, "added_cations_1e14_per_cm2": {"Ac": 7.26}, "method": "Learned potentials made this structure. NEP89 quenched the two films, and PET-MAD relaxed them, and then, with every mass set to 25 u, melted the middle of the stack at 5000 K, held it at 3200 K for 4.5 ps, cooled it to 1400 K in 9 ps and then to 100 K, and relaxed it. r²SCAN at 500 eV (PAW, Γ point, dipole correction) then relaxed it for up to 12 steps, towards 0.12 eV/Å. Atoms tagged 0 stayed where the potentials put them, and those tagged 2 moved as one body. The undoped stacks' and crystalline oxides' values were calculated beforehand in the DFT code, with the same PAW files. A threshold shift is the vacuum step of a blank, which is the same stack with a layer of HfO₂, less this stack's.", "check_against_measurements": "This method missed its check: for six elements, differences between mean shifts were 0.32 V off, where 0.25 was allowed and predicting no change gives 0.44. That supports a large change's direction, and not its size. The other quantities are unchecked. No measured shift was compared for Ac.", "limits": "There is no silicon channel, gate metal or fixed charge, and the layer was put at the interface by hand. The potentials have no explicit long-range electrostatics. PET-MAD's energies favour large dipoles more than r²SCAN's do, so it probably exaggerates differences between layers. The slab's free faces can set its gap. The melt's height is fixed by an assumed volume for each oxide, which the added thickness mostly repeats.", "note": "This is one small glass. Its step scatters from glass to glass by 0.6 to 1.2 V, depending on the layer, so only the mean of many is a prediction. A state's shares are as the DFT code divides it among the atoms, and another division would give other shares.", "zero_of_the_shifts": "The blank only adds HfO₂ to HfO₂, which should shift nothing, yet its vacuum step lies 0.26 ± 0.05 V from that of the stack with no layer, for an unknown cause. So the zero of these shifts is unsure by about that much, and those from the blank were mostly more negative than the measured ones.", "threshold_shift_of_all_cells_V": {"mean": -0.705, "standard_error": 0.076, "cells": 128, "mean_from_the_stack_with_no_layer": -0.44}, "r2SCAN": {"vacuum_step_hafnia_less_silica_eV": -1.067, "slab_gap_eV": 4.08, "highest_filled_state_shares": {"O": 0.94, "Si": 0.01, "Hf": 0.02, "Ac": 0.04}, "lowest_empty_state_shares": {"O": 0.39, "Si": 0.0, "Hf": 0.61, "Ac": 0.0}, "threshold_shift_V": -0.828, "largest_force_left_eV_per_angstrom": 0.067, "dopants": {"Ac": {"effective_coordination_number": 5.36, "oxygen_bond_angstrom": 2.518, "share_of_its_oxygens_on_Si": 0.65, "share_of_its_oxygens_on_Hf": 0.32}}, "Si_O_Si_bridges": 40, "oxygens_on_one_Si": 16, "O_O_bonds": 0}, "structure_from_the_learned_potentials": {"cell_angstrom": [10.5, 10.5, 30.0], "elements": "O O O O Si Si O Si Si Si Si O O Si O O O O Si O O O Si O O O Si Si O Si Si Si Si O O O O Si O O O Si O Si O O O O Si O O O O O O Si Si O Si O O O O O Si O O O O Si O O Hf O O O O O O O O O O O O O O Hf O Hf O Hf O O Hf O O O O O Hf Hf O Hf O O O O O Hf O Hf Hf Hf O Hf O Hf O Hf O O O O O O Hf Hf Hf O Hf O O O Hf Hf Hf O O O O Hf Hf O O O O O Ac O Ac Ac Ac O Ac O O O Ac O O O Ac Ac", "tags": "11100110101111110100100100100100010101110111101110000011010011101010010111211112112221122211221212112121222222211222121212121112221211212112111211111111111111111111", "positions_angstrom": [[2.521, 0.78, 10.593], [3.544, 8.923, 13.066], [3.052, 2.85, 12.109], [1.158, 9.436, 7.354], [10.282, 9.322, 8.16], [6.044, 8.462, 16.781], [3.868, 3.159, 14.529], [3.871, 9.848, 6.668], [0.384, 8.553, 11.147], [7.702, 5.45, 6.62], [3.712, 0.249, 9.587], [5.954, 6.946, 13.384], [2.278, 5.026, 13.753], [6.046, 8.125, 14.399], [6.495, 5.961, 11.032], [10.148, 7.216, 11.467], [6.388, 6.367, 6.421], [1.989, 8.496, 10.998], [8.786, 3.986, 9.013], [4.925, 8.612, 6.498], [1.406, 2.766, 9.697], [4.45, 1.598, 8.99], [5.206, 7.167, 7.181], [1.172, 4.755, 11.26], [5.641, 7.363, 8.746], [8.546, 9.056, 5.58], [3.549, 8.548, 11.49], [4.771, 2.083, 7.477], [7.656, 3.997, 5.885], [1.135, 4.395, 9.726], [1.164, 9.407, 5.742], [3.706, 4.853, 8.076], [9.131, 0.048, 5.983], [4.756, 5.003, 9.325], [3.899, 6.18, 7.141], [8.401, 3.403, 10.433], [9.299, 10.493, 7.613], [1.862, 2.185, 11.162], [6.551, 1.52, 14.295], [0.916, 10.447, 14.618], [9.624, 7.906, 7.7], [4.541, 0.61, 17.132], [7.188, 8.092, 15.596], [10.233, 9.65, 13.883], [4.405, 9.741, 10.681], [0.422, 7.996, 5.334], [10.229, 4.702, 9.027], [4.21, 7.155, 10.976], [5.29, 6.388, 10.016], [3.931, 3.467, 7.245], [6.352, 2.299, 7.344], [4.395, 0.877, 6.433], [0.125, 0.099, 5.277], [2.744, 9.601, 5.484], [7.61, 0.577, 12.037], [3.458, 4.067, 13.227], [9.46, 7.758, 6.064], [0.532, 1.944, 12.017], [7.792, 2.586, 6.691], [8.871, 6.288, 5.844], [10.369, 9.684, 12.247], [7.441, 5.663, 17.0], [4.872, 8.032, 15.613], [8.246, 1.367, 5.701], [7.368, 0.333, 13.586], [8.867, 2.793, 7.902], [6.243, 9.58, 13.71], [2.251, 5.004, 8.775], [7.91, 5.144, 8.225], [6.266, 5.532, 12.597], [3.472, 9.816, 8.256], [10.383, 9.411, 9.769], [1.887, 2.678, 19.306], [3.402, 7.737, 18.972], [1.542, 9.483, 24.72], [5.722, 6.06, 20.405], [8.589, 7.433, 19.061], [8.533, 2.49, 21.032], [8.55, 4.288, 19.122], [6.785, 5.985, 24.723], [3.299, 9.549, 20.989], [3.22, 4.316, 18.997], [1.857, 7.733, 22.904], [9.6, 9.488, 24.671], [9.596, 5.992, 24.678], [8.85, 9.493, 20.896], [0.561, 2.673, 20.857], [5.637, 0.735, 24.292], [4.387, 4.242, 22.71], [8.229, 5.988, 23.201], [8.583, 9.405, 17.411], [4.601, 7.747, 20.606], [4.387, 0.735, 22.705], [7.113, 4.237, 22.908], [7.209, 5.819, 18.993], [7.112, 0.736, 22.907], [3.241, 6.008, 21.022], [4.343, 5.995, 24.669], [0.744, 4.383, 18.972], [3.805, 0.378, 18.627], [5.641, 4.237, 24.295], [4.837, 0.682, 20.564], [7.111, 7.737, 22.91], [4.656, 4.188, 20.459], [1.86, 0.735, 22.903], [9.639, 0.736, 22.717], [9.599, 2.486, 24.672], [6.786, 9.487, 24.723], [1.858, 4.239, 22.898], [2.975, 9.484, 23.187], [4.344, 9.488, 24.66], [9.972, 0.945, 20.724], [2.185, 9.46, 19.063], [0.394, 0.735, 24.298], [9.638, 4.239, 22.718], [5.637, 7.736, 24.296], [8.894, 0.863, 19.087], [0.395, 4.236, 24.299], [1.37, 2.248, 17.413], [0.392, 7.734, 24.302], [1.138, 0.58, 19.657], [1.541, 5.981, 24.722], [0.87, 8.057, 19.634], [1.542, 2.488, 24.715], [6.394, 0.706, 19.195], [3.321, 2.368, 20.836], [7.36, 2.514, 19.204], [2.978, 5.986, 23.19], [8.227, 9.487, 23.199], [4.344, 2.487, 24.659], [9.862, 4.32, 20.617], [6.786, 2.486, 24.719], [8.808, 10.427, 14.299], [1.311, 9.475, 17.287], [8.229, 2.486, 23.198], [9.748, 7.538, 20.686], [2.976, 2.488, 23.185], [5.916, 9.273, 20.6], [8.449, 5.936, 21.095], [9.64, 7.733, 22.717], [6.013, 4.085, 18.812], [1.953, 6.098, 19.325], [7.62, 9.571, 19.133], [4.386, 7.735, 22.708], [5.812, 2.511, 20.767], [5.818, 10.043, 16.984], [1.607, 6.433, 17.243], [10.27, 5.07, 15.273], [2.294, 8.448, 15.468], [0.535, 5.963, 20.862], [9.398, 6.991, 16.6], [1.791, 4.286, 16.144], [4.163, 0.875, 13.728], [4.853, 4.709, 12.685], [6.535, 3.582, 15.863], [7.509, 4.858, 13.338], [7.938, 2.373, 17.19], [3.584, 0.1, 15.892], [9.944, 0.77, 16.809], [6.223, 7.832, 18.23], [4.965, 2.116, 16.928], [10.302, 8.137, 14.486], [9.279, 1.222, 10.633], [10.076, 5.305, 12.854]]}, "structure_after_r2SCAN": {"cell_angstrom": [10.5, 10.5, 30.0], "elements": "O O O O Si Si O Si Si Si Si O O Si O O O O Si O O O Si O O O Si Si O Si Si Si Si O O O O Si O O O Si O Si O O O O Si O O O O O O Si Si O Si O O O O O Si O O O O Si O O Hf O O O O O O O O O O O O O O Hf O Hf O Hf O O Hf O O O O O Hf Hf O Hf O O O O O Hf O Hf Hf Hf O Hf O Hf O Hf O O O O O O Hf Hf Hf O Hf O O O Hf Hf Hf O O O O Hf Hf O O O O O Ac O Ac Ac Ac O Ac O O O Ac O O O Ac Ac", "tags": "11100110101111110100100100100100010101110111101110000011010011101010010111211112112221122211221212112121222222211222121212121112221211212112111211111111111111111111", "positions_angstrom": [[2.522, 0.767, 10.598], [3.564, 8.761, 12.958], [3.101, 2.728, 12.111], [1.158, 9.436, 7.354], [10.282, 9.322, 8.16], [6.302, 8.02, 16.694], [4.115, 3.014, 14.432], [3.871, 9.848, 6.668], [0.472, 8.429, 10.996], [7.702, 5.45, 6.62], [3.697, 0.25, 9.591], [6.011, 6.613, 13.284], [2.647, 5.034, 13.73], [6.209, 7.74, 14.336], [6.623, 5.869, 10.902], [10.258, 7.054, 11.162], [6.388, 6.367, 6.421], [2.077, 8.404, 10.796], [8.786, 3.986, 9.013], [4.925, 8.612, 6.498], [1.375, 2.673, 9.628], [4.45, 1.598, 8.99], [5.206, 7.167, 7.181], [1.33, 4.532, 11.245], [5.641, 7.363, 8.746], [8.546, 9.056, 5.58], [3.597, 8.461, 11.374], [4.771, 2.083, 7.477], [7.656, 3.997, 5.885], [1.151, 4.308, 9.689], [1.164, 9.407, 5.742], [3.706, 4.853, 8.076], [9.131, 0.048, 5.983], [4.798, 4.964, 9.279], [3.899, 6.18, 7.141], [8.417, 3.376, 10.42], [9.299, 10.493, 7.613], [1.847, 2.204, 11.158], [6.715, 1.174, 14.15], [0.996, 9.982, 14.573], [9.624, 7.906, 7.7], [4.782, 0.156, 16.924], [7.404, 7.651, 15.468], [10.33, 9.247, 13.757], [4.433, 9.727, 10.655], [0.422, 7.996, 5.334], [10.238, 4.695, 9.046], [4.303, 7.073, 10.947], [5.369, 6.325, 9.978], [3.931, 3.467, 7.245], [6.352, 2.299, 7.344], [4.395, 0.877, 6.433], [0.125, 0.099, 5.277], [2.744, 9.601, 5.484], [7.687, 0.139, 11.93], [3.668, 3.941, 13.147], [9.46, 7.758, 6.064], [0.53, 1.917, 12.023], [7.792, 2.586, 6.691], [8.871, 6.288, 5.844], [10.508, 9.49, 12.16], [7.742, 5.268, 16.885], [5.085, 7.551, 15.585], [8.246, 1.367, 5.701], [7.478, -0.077, 13.487], [8.867, 2.793, 7.902], [6.332, 9.206, 13.666], [2.251, 5.004, 8.775], [7.91, 5.144, 8.225], [6.414, 5.275, 12.42], [3.472, 9.816, 8.256], [10.426, 9.411, 9.737], [2.259, 2.173, 19.114], [3.746, 7.248, 18.779], [1.954, 8.982, 24.541], [6.082, 5.57, 20.253], [8.926, 6.96, 18.914], [8.906, 1.995, 20.878], [8.897, 3.79, 18.964], [7.196, 5.483, 24.544], [3.666, 9.044, 20.814], [3.576, 3.836, 18.821], [2.268, 7.231, 22.724], [10.012, 8.986, 24.491], [10.008, 5.49, 24.498], [9.215, 9.0, 20.755], [0.927, 2.163, 20.666], [6.049, 0.234, 24.112], [4.799, 3.741, 22.531], [8.641, 5.487, 23.022], [8.813, 8.95, 17.253], [4.963, 7.274, 20.394], [4.799, 0.234, 22.526], [7.524, 3.736, 22.728], [7.57, 5.325, 18.845], [7.523, 0.235, 22.728], [3.616, 5.534, 20.856], [4.755, 5.494, 24.489], [1.106, 3.873, 18.806], [4.096, -0.084, 18.448], [6.053, 3.735, 24.116], [5.173, 0.194, 20.375], [7.523, 7.235, 22.73], [5.017, 3.714, 20.264], [2.272, 0.234, 22.724], [10.051, 0.235, 22.538], [10.01, 1.985, 24.493], [7.198, 8.985, 24.544], [2.269, 3.737, 22.718], [3.387, 8.983, 23.008], [4.756, 8.986, 24.481], [10.329, 0.447, 20.541], [2.507, 8.958, 18.832], [0.806, 0.233, 24.119], [10.05, 3.737, 22.539], [6.048, 7.234, 24.116], [9.212, 0.38, 18.938], [0.807, 3.734, 24.119], [1.713, 1.764, 17.247], [0.804, 7.232, 24.122], [1.477, 0.063, 19.485], [1.953, 5.48, 24.542], [1.245, 7.584, 19.539], [1.953, 1.987, 24.535], [6.713, 0.22, 19.027], [3.681, 1.874, 20.677], [7.702, 2.023, 19.018], [3.389, 5.485, 23.01], [8.639, 8.985, 23.02], [4.756, 1.986, 24.48], [10.237, 3.809, 20.426], [7.197, 1.985, 24.54], [8.9, 9.98, 14.208], [1.556, 8.919, 17.123], [8.641, 1.985, 23.018], [10.11, 7.048, 20.511], [3.388, 1.986, 23.006], [6.274, 8.807, 20.481], [8.831, 5.434, 20.937], [10.051, 7.232, 22.538], [6.351, 3.61, 18.622], [2.299, 5.616, 19.159], [7.946, 9.096, 19.002], [4.798, 7.233, 22.528], [6.161, 2.035, 20.586], [6.061, 9.6, 16.833], [1.858, 5.972, 17.154], [10.48, 4.73, 15.126], [2.536, 7.976, 15.179], [0.889, 5.463, 20.684], [9.725, 6.646, 16.474], [2.005, 3.886, 15.989], [4.303, 0.666, 13.569], [5.039, 4.41, 12.404], [6.75, 3.208, 15.751], [7.66, 4.613, 13.149], [8.208, 1.923, 17.042], [3.824, -0.37, 15.702], [10.244, 0.338, 16.668], [6.501, 7.417, 18.159], [5.173, 1.671, 16.738], [10.412, 7.668, 14.165], [9.28, 1.144, 10.629], [10.136, 5.225, 12.762]]}, "run_times": ["melt and quench of 2 cells with the learned potential PET-MAD, 64 runs (164 atoms): 2,915 to 5,634 s each on 4 vCPUs (AMD EPYC, Intel Xeon).", "r²SCAN relaxation, 128 runs (164 atoms): 361 to 2,056 s each on 16 vCPUs (AMD EPYC, Intel Xeon).", "HSE06 single point, 4 runs (164 atoms): 862 to 1,192 s each on 16 vCPUs (AMD EPYC)."]}